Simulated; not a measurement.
{"formula": "Rb3PdH5", "space_group": "P4/mbm", "property": "point defect", "of": {"defect": "Rb on Pd's site"}, "method": {"name": "r²SCAN supercell at one k-point, searched from several starting structures in PBEsol, corrected for its size, and set against HSE06's band edges", "program": "VASP 6.6.1, with our DFT code for the band edges and the permittivity, and pydefect 0.10.1 for the correction"}, "notes": ["Charges from +3 to −1 were calculated, in a supercell of 54 atoms whose images lie 9.8 Å apart. There, at one mean-value k-point, away from Γ, VASP relaxed 16 defect structures with PBEsol, and then, with r²SCAN, the best at each charge that the defect held. A relaxation stops, often at its first step in the second functional, once it is predicted to gain under 4 meV more in the first or 8 meV in the second, and that gain is counted. One that runs out of steps may have up to 50 meV left. The size correction (after Kumagai and Oba) uses a static permittivity of 7.9 to 8.9 by axis.", "The remaining notes are on the crystal's structure and ground state.", "The gap in r²SCAN is typically 20 to 30% too narrow, by our tests."], "caution": "Some of these results are doubtful; see the notes after them.", "structure": {"cell": {"a": 7.727, "c": 6.024}, "sites": [["Rb", "2a", 0, 0, 0], ["Rb", "4h", 0.1841, 0.6841, 0.5], ["Pd", "2d", 0, 0.5, 0], ["H", "2b", 0, 0, 0.5], ["H", "8k", 0.3922, 0.8922, 0.1911]], "relaxed_in": "r²SCAN", "starting_structure": "a measured one, of the deuterated compound, from the Crystallography Open Database"}, "values": {"host_band_gap_eV": 3.8, "stable_charges": [3, 1, -1], "transition_levels": [{"charges": "+3/+1", "above_valence_band_eV": 1.35, "below_conduction_band_eV": 2.45}, {"charges": "+1/-1", "above_valence_band_eV": 2.72, "below_conduction_band_eV": 1.08}], "formation_energy_with_fermi_level_at_valence_band_top_eV": {"+3": -3.04, "+2": -1.36, "+1": -0.33, "-1": 5.11}, "formation_energy_with_fermi_level_in_mid_gap_eV": 1.57, "growth_for_these_energies": {"chemical_potentials_from_elements_at_0_K_eV": {"Rb": -0.03, "Pd": -0.42}, "in_equilibrium_with": ["solid RbH from the Materials Project", "solid Rb₂PdH₂ (structure by analogy)"]}}, "ground_state": {"method": "r²SCAN", "program": "our DFT code", "energy_above_hull_meV_per_atom": 0, "magnetic_order": "none"}, "notes_on_the_results": {"notes": ["Aligned by the mean electrostatic potential, HSE06's valence-band top lies 0.47 eV below r²SCAN's, and its conduction-band bottom 0.28 eV above r²SCAN's, whose gap is 3.05 eV with the supercell's settings. Unless it is said below, a deep level stays put while those edges move, so its depth changes by that edge's shift.", "The level (+3/+1) takes more than one electron at once (negative U), and there the charge +2 lies 0.33 eV higher. The level (+1/−1) takes more than one electron at once (negative U), and there the charge 0 lies 0.15 eV higher with its electron self-trapped (and its self-interaction taken out).", "At a charge of −1, it has 6 H at 2.58 to 3.11 Å, where Pd had 4 H at 1.65 Å, and lies 1.4 Å off the site. At a charge of +1, it has 5 H at 2.63 to 2.97 Å, where Pd had 4 H at 1.65 Å (of which 1 H is now 3.54 Å away), and lies 1.6 Å off the site, and one H atom has moved 2.7 Å away from the defect's site, and two H have formed a bond of 0.83 Å. At a charge of +3, it has 5 H at 2.75 to 3.25 Å, where Pd had 4 H at 1.65 Å (of which 3 H are now 3.50 to 4.20 Å away), and lies 2.1 Å off the site, and 2 H atoms have moved 2.3 to 2.8 Å away from the defect's site, and two H have formed a bond of 0.82 Å.", "By these energies the crystal can't form from H₂ at 1000 K and 1 bar (−0.71 eV for H), so the growth that needs the least of that gas is taken, whether or not it is the best.", "At a charge of +3 at least one starting structure didn't settle, or rearranged the whole cell, and is left out.", "These further numbers aren't settled. The distortion that traps the electron costs 0.94 eV, so that its light would peak at 1.93 eV.", "With the Fermi level at the valence-band top, the formation energy is 2.54 eV at a charge of 0. By these runs that charge is never stable.", "With the Fermi level less than 1.01 eV above the valence-band top its energy is below zero, so it would form until it had pushed the Fermi level back.", "The size correction reaches 1.5 eV, so the energy at a charge of +3 is less sure. At a charge of +3 it has moved so far that it is really an interstitial beside a vacancy. This Rb has no valence electron left to give once the defect's charge is −1, so at +1 and +3 the further holes are on the host's atoms. Only the nearest neighbours are listed, so longer bonds may be left out. In such a compound of Pd, HSE06's gap may be too wide as well as too narrow, and the levels' depths err with it. The edges' error also passes into the formation energies of charged states, and of those with a shallow or localised carrier."], "on_the_method": {"known_error": "This sort of defect wasn't checked systematically, but donors' levels deeper than 0.1 eV were 0.4 eV from measured ones on average, and anion vacancies' 0.6 eV; formation energies were 0.5 eV off for Schottky and Frenkel pairs, nearly all in halides, and a like calculation of neutral oxygen vacancies was 0.8 eV off."}}, "run_times": {"this_property": ["Our DFT code, r²SCAN single point (18 atoms, 36 k-points): 14 s on 4 vCPUs (Intel Xeon).", "Our DFT code, HSE06 single point with band energies (18 atoms, 3×3×3 k-mesh, bands at 2 k-points): 23 s on 16 vCPUs (AMD EPYC).", "Our DFT code, r²SCAN single point with band energies (18 atoms, 54 k-points, bands at 4 k-points): 17 s on 4 vCPUs (Intel Xeon).", "Our DFT code, r²SCAN DFPT Γ-point phonons, permittivity and Born charges with their ground state (18 atoms, 36 k-points, further k-points of its own for the field's response): 17 s on 16 vCPUs (AMD EPYC).", "pydefect, finite-size charge corrections, 22 runs: 2 to 3 s each on 4 vCPUs (AMD EPYC), summing to 47 s.", "Its runs, timed or not, include those on the perfect crystal, and any on an element, but not those behind its hull of competing phases."]}}